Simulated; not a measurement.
{"formula": "BiSeI", "space_group": "Pnma", "property": "dielectric response", "method": {"name": "r²SCAN perturbation theory for the field, and r²SCAN+rVV10 finite displacements for the vibrations, at 0 K", "program": "dft", "known_error": "In our tests of r²SCAN on salts of Pb or Bi, without spin–orbit coupling, the static permittivity was typically 17% from the measured one and up to 68% (12 crystals), and no electronic permittivity under 10 was compared with a measurement."}, "notes": ["The indices and the reflectance, at normal incidence, hold well below the gap and above the vibrations, and the polarisability is by Clausius and Mossotti's relation. A single permittivity is a mean over directions, and the single index and the reflectance follow from the mean electronic permittivity. The principal indices are listed lowest first, and the birefringence is their spread.", "Tensors have x along a and y in the plane of a and b, and a Born tensor is that of the atom at its site's listed position, with a row for each direction of the field.", "The listed frequencies are harmonic, at Γ and transverse, with each degenerate set given once. Stability away from Γ wasn't calculated.", "The remaining notes are on the crystal's structure and ground state.", "Without spin–orbit coupling, the gap in r²SCAN+rVV10 of a compound of Pb, Bi or Po can be far wider than the real one, as it is in PbTe and Bi₂Te₃.", "With spin–orbit coupling a gap in r²SCAN+rVV10 is usually too narrow, so it needn't be nearer the real one than the gap without."], "values": {"static_permittivity": 34.8, "electronic_permittivity": 9.25, "ionic_permittivity": 25.6, "refractive_index": 3.04, "principal_refractive_indices": [2.733, 2.99, 3.366], "birefringence": 0.633, "reflectance_below_the_gap": 0.255, "electronic_polarisability_Å3_per_formula_unit": 17.3, "static_permittivity_tensor": [[11.6, 0, 0], [0, 72.1, 0], [0, 0, 20.7]], "electronic_permittivity_tensor": [[7.47, 0, 0], [0, 11.3, 0], [0, 0, 8.94]], "born_charges_e": [{"site": "Bi", "mean": 4.19, "tensor": [[2.55, 0, 0.04], [0, 6.18, 0], [0.98, 0, 3.83]]}, {"site": "Se", "mean": -1.93, "tensor": [[-1.0, 0, -0.08], [0, -3.14, 0], [0.73, 0, -1.67]]}, {"site": "I", "mean": -2.25, "tensor": [[-1.56, 0, 0.72], [0, -3.05, 0], [1.08, 0, -2.16]]}], "infrared_active_frequencies_cm-1": [30, 40, 47, 60, 65, 88, 95, 131, 163, 166, 187, 189], "permittivity_that_each_adds": [0.32, 1.75, 19.0, 0.18, 0.6, 1.62, 0.3, 1.23, 0.32, 0.06, 0.07, 0.11], "other_optical_frequencies_cm-1": [23, 39, 42, 42, 45, 56, 58, 58, 68, 71, 78, 86, 102, 113, 130, 142, 143, 158, 165, 188, 191], "highest_polar_longitudinal_frequency_cm-1": 194}, "measured": ["The measured highest Raman-active phonon that isn't an LO mode is 181 cm⁻¹, by Raman scattering, on a film (Caño et al., Small, 2025).", "A measured frequency includes anharmonicity, which a harmonic one leaves out, and a mode that the measurement doesn't see can lie higher.", "Measured on BiSeI (Pnma): highest zone-centre phonon 181 cm⁻¹ (film, Raman)."], "structure": {"cell": {"a": 8.795, "b": 4.226, "c": 10.663}, "sites": [["Bi", "4c", 0.1256, 0.25, 0.1285], ["Se", "4c", 0.3313, 0.25, 0.4511], ["I", "4c", 0.0152, 0.25, 0.6735]], "relaxed_in": "r²SCAN+rVV10", "starting_structure": "a measured one from the Crystallography Open Database"}, "ground_state": {"method": "r²SCAN+rVV10", "program": "dft", "energy_above_hull_meV_per_atom": 0, "magnetic_order": "none"}, "notes_on_the_results": {"notes": ["Of the 25.6 that the ions add to the mean permittivity, 19.0 comes from the vibration at 47 cm⁻¹ (kinetic energy 59% I and 41% Bi). The lowest vibration that adds 0.1 or more is at 30 cm⁻¹ (50% Bi, 32% I and 18% Se), and adds 0.32. The polar vibrations' mean frequency, weighted by what each adds and taken over inverse squares, is 49 cm⁻¹.", "The lowest optical vibration's kinetic energy is 71% Bi, 16% Se and 13% I, and the highest one's 83% Se and 16% Bi.", "The structure's symmetry forbids piezoelectricity."]}, "run_times": {"this_property": ["r²SCAN+rVV10 finite-difference Γ-point phonons with their ground state (12 atoms, 40 k-points): 62 s on 16 vCPUs (AMD EPYC).", "r²SCAN DFPT permittivity and Born charges with their ground state (12 atoms, 40 k-points, further k-points of its own for the field's response): 65 s on 16 vCPUs (AMD EPYC).", "Together these used 34 vCPU-minutes."]}}